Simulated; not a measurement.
{"formula": "TiS2Cl2", "space_group": "C2/m", "property": "relaxed structure and formation energy", "method": {"name": "r²SCAN+rVV10", "program": "dft", "known_error": "On layered crystals in our tests, it missed measured formation enthalpies by 0.08 eV per atom and volumes by 1.9% on average. Its competing phases and elements may have used any of our builds. Put on one zero, their energies agreed within 0.13 meV per atom in nine of ten, but about one magnetic run in fifty ended in another state."}, "notes": ["The hull is built from a list of measured and predicted phases of these elements, in the same method. Most of those were relaxed by a learned potential and then loosely by DFT, which in a few left the potential's cell as it was.", "In our tests the cohesive energies of 22 transition metals missed by 0.4 eV per atom on average, and a compound carries its elements' errors in proportion.", "A label such as S1 counts that element's sites, in the structure's order.", "Our list of phases has no other structure of this formula, so none was compared."], "caution": "Some of these results are doubtful; see the notes after them.", "structure": {"cell": {"a": 6.213, "b": 11.277, "c": 6.584, "beta": 113.09}, "sites": [["Ti", "4g", 0, 0.1434, 0], ["S", "4i", 0.1448, 0, 0.3176], ["S", "4i", 0.324, 0, 0.1199], ["Cl", "8j", 0.2718, 0.2874, 0.2338]], "relaxed_in": "r²SCAN+rVV10", "before_relaxation": {"source": "a calculated one from the Alexandria database", "space_group": "C2/m", "cell": {"a": 6.322, "b": 11.343, "c": 7.314, "beta": 105.16}, "sites": [["Ti", "4g", 0, 0.1441, 0], ["S", "4i", 0.096, 0, 0.2727], ["S", "4i", 0.2998, 0, 0.1007], ["Cl", "8j", 0.2402, 0.2866, 0.2029]]}}, "values": {"formation_energy_eV_per_atom": -1.404, "energy_above_hull_meV_per_atom": 9, "cohesive_energy_eV_per_atom": 4.14, "band_gap_eV": 1.07, "gap_is_direct": false, "least_direct_gap_eV": 1.1, "density_g_per_cm3": 2.86, "volume_Å3_per_atom": 21.22, "magnetic_order": "none", "dimensions_of_bonding": 2, "is_polar": false, "nearest_neighbours_Å": {"S–S": 2.02, "Ti–Cl": 2.41}, "neighbours": {"Ti": "4 Cl (2 at 2.41 and 2 at 2.59 Å) and 4 S (2 at 2.46 and 2 at 2.51 Å)", "S1": "1 S at 2.02 Å and 2 Ti at 2.51 Å", "S2": "1 S at 2.02 Å and 2 Ti at 2.46 Å", "Cl": "2 Ti at 2.41 and 2.59 Å (103° apart)"}, "shortest_distances_of_other_pairs_Å": {"Ti–Ti": 3.23}, "lowest_mixture_of_other_formulas": [{"formula": "TiCl4", "space_group": "C2/c", "share_of_atoms": 0.5, "formation_energy_eV_per_atom": -1.897, "structure_is_by_analogy": true}, {"formula": "TiS3", "space_group": "P2_1/m", "share_of_atoms": 0.4, "formation_energy_eV_per_atom": -1.161, "structure_is_from": "the Materials Project"}, {"formula": "S", "share_of_atoms": 0.1}], "energy_above_that_mixture_meV_per_atom": 9}, "notes_on_the_results": {"notes": ["DFT reaches this structure both by itself and after a learned potential has taken the relaxation's first steps. No distortion of lower symmetry was looked for, except any that an order of spins or orbitals brings, so the crystal may be unstable against one.", "Through its 4 S and 4 Cl, Ti shares a face with 1 Ti, and edges with 2 Ti.", "The strongest bonds, judged by their lengths, form layers, and the shortest contact between those is S–S at 3.52 Å.", "The formation energy is relative to ω-Ti (lower in r²SCAN+rVV10 than its usual form), orthorhombic S₈ and Cl₂ molecules.", "The TiCl₄ in the mixture lies 12 meV per atom below a measured form, which is in space group P2_1/c (COD 2201249).", "No lower state came from starting with parallel or opposed spins.", "The band gap is indirect, from a point near k = (0.46, 0, −0.51) to a point near k = (0.17, 0, −0.21). The least direct gap lies at a point near k = (0.5, 0, −0.57). Here k is in the reciprocal axes of the conventional cell.", "At its size, the gap in r²SCAN+rVV10 is typically 20 to 40% too narrow, by our tests, and can be under half the real one."]}, "run_times": {"relaxation_and_ground_state": ["The learned potential PET-MAD, first guess at the structure, which DFT may not use (10 atoms): 16 s on 4 vCPUs (AMD EPYC).", "r²SCAN+rVV10 single point, 4 runs (10 atoms): from 8 s (36 k-points, light settings) to 22 s (36 k-points, spin-polarised, light settings) on 4 vCPUs (Intel Xeon), summing to 56 s.", "r²SCAN+rVV10 relaxation, 2 runs (10 atoms): 7 s (192 k-points, 2 steps) and 17 s (48 k-points, 8 steps) on 16 vCPUs (Intel Xeon).", "r²SCAN+rVV10 relaxation, 2 runs (10 atoms): 11 s (36 k-points, 2 steps) and 12 s (30 k-points, 8 steps) on 4 vCPUs (Intel Xeon).", "r²SCAN+rVV10 single point with band energies (10 atoms, 48 k-points, bands at 120 k-points): 13 s on 16 vCPUs (Intel Xeon).", "r²SCAN+rVV10 single point with band energies, 2 runs (10 atoms, 48 k-points): 17 s (bands at 17 k-points) and 18 s (bands at 51 k-points) on 4 vCPUs (Intel Xeon).", "Together these used 19 vCPU-minutes."]}}